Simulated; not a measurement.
{"film": "amorphous Ga–Zn oxide (Ga:Zn = 2:1)", "defect": "an oxygen vacancy", "method": "Plane-wave PAW DFT in VASP 6.6.1, with the potentials In_d, Ga_d_GW, Zn, O and H, at 450 eV, in a periodic amorphous cell of about 72 metal atoms, made self-consistent at the one k-point (¼, ¼, ¼). Each run begins with a rough one in PBEsol, which in a charged cell gives a BRMIX warning, as it starts from neutral atoms. Every run is a single point at a structure that r²SCAN relaxed in our DFT code, in a cell that a learned potential had quenched. A defect's structure is a minimum from a search about one site. It needn't be the lowest there, nor its charge the stable one. The cell has one defect for about 100 O, and a uniform background cancels any charge. Its O are matched to the perfect film's by the least movement, which also names any vacant site, and a distance from the defect is from the nearest of that site and its H. r²SCAN and LAK are meta-GGAs, and HSE06 is a screened hybrid. A shift is a core electron's binding energy, as XPS sees it, less its element's mean in the perfect cell. An initial-state shift has no hole, and is that of the depth of r²SCAN's 1s level, for the metals too. A shift with the hole comes from the cost in total energy of taking an electron from one atom's O 1s, In 3d, Ga 2p or Zn 2p shell and out of the cell, while the valence electrons relax, without spin, and the atoms and the other core electrons are held. That cost less the 1s level's depth is set against its mean over eight O, or two atoms of that metal, drawn at random from the perfect cell, and the difference is added to the initial-state shift. A defect's cell is aligned with the perfect one on the levels of the half of the atoms that lie furthest from the defect. The atoms described are any hydroxyl's O, the nearest metal to any H on metal and, where electrons are trapped, the nearby metal or pair of metals whose spheres gain most s electrons in r²SCAN. Beside an H, those must also match the metals that hold the electrons in our DFT code. If that leaves no O or no metal, the most changed one is added, which is that within 4 Å whose 1s level the defect moves most, up or down. In, Ga and Zn count as bonded to O within 2.65, 2.35 and 2.5 Å, and to H within 2.45, 2.2 and 2.25, and H to O within 1.3.", "film's_making": "The film is modelled by 8 cubic, periodic and stoichiometric cells of 168 atoms, with no surface and no hydrogen of their own. A learned potential cooled each from a melt, at 10 K/ps from 1,900 to 700 K, at no pressure. r²SCAN relaxed the cells to zero pressure, though a cube keeps a shear stress of about 1 GPa, and aged them: it put a vacancy (neutral, and +2) or a proton at each O, or a hydride beside each metal atom, relaxed, undid that and relaxed again, and kept any form that was over 0.04 eV lower with no O–O or metal–metal bond. A wider search can still find lower ones. A sputtered or ALD film isn't made so, and its structure may differ.", "known_errors": "An initial-state shift can have the wrong sign beside a defect: in our first 450 or so defects, r²SCAN's hole added 0.4 to 1.0 eV at a hydroxyl, and took 0.3 to 1.0 eV from a metal with trapped electrons, 0.2 ± 0.1 from a hydride's metal and 0.1 ± 0.2 from an O beside a vacancy. Beside a charged defect that was alone, with no free carriers, the shifts would be roughly 0.2 eV higher for each positive charge and lower for each negative one, which can be 100% of them, and that isn't added. The few drawn atoms leave the zero of the shifts with a hole unsure by about 0.04 eV, or 8% of a shift of 0.5 eV. In five defects' cells, a cutoff of 600 eV or four k-points moved r²SCAN's shifts by at most 0.01 eV, or 2% of their mean size. Between gases, such shifts were within about 5% of those of PySCF with all electrons, though each metal had only two or three gases. No larger cell was tried, and no second code has repeated a film.", "lab_check": "Against hydroxyls' measured O 1s shifts in eight crystalline hydroxides and oxyhydroxides, r²SCAN's were 14% (0.16 eV) off on average, mostly too small, which passes our bar of 25%. LAK's and HSE06's were 12% off. In amorphous InGaZnO₄, ZnGa₂O₄ and ZnAl₂O₄, seven separations of O 1s from a metal's line, less the same in that metal's own oxide, were 92% (0.23 eV) off in r²SCAN, which misses that bar, though the sources themselves scatter by 0.1 to 0.3 eV. The shifts of metal–metal bonds in GaSe and InSe had the right sign and were 33% too small, but are too few for a test. No shift at a vacancy or a hydride was checked.", "series": "XPS shifts: oxygen vacancies in amorphous Ga–Zn oxide (Ga:Zn = 2:1)", "cell": {"name": "cell 7, site 140", "atoms_with_no_defect": "Ga48 Zn24 O96", "side_Å": 12.9, "film's_density_g/cm³": 5.08}, "charge": "0", "metals_about_the_vacant_site_in_the_perfect_film": "Ga3", "atoms_within_4_Å_of_the_defect_or_described_below,_by_their_numbers_in_this_cell,_xyz_in_Å": "the vacant site: 0.00 0.00 0.00; Ga 45: 0.71 0.72 -0.94; Ga 14: -1.43 -0.56 -0.07; O 147: -0.57 -0.97 2.30; O 101: 2.54 0.46 -0.23; Ga 18: 1.21 -0.65 2.45; O 141: -1.54 -2.40 -0.05; O 99: 0.66 2.59 -1.17; O 105: -2.63 0.18 1.29; O 78: 1.20 0.12 -2.73; O 76: -2.50 -0.50 -1.84; O 94: 1.51 1.18 2.50; O 137: 2.20 -1.81 1.43; Ga 17: 3.17 -1.31 -0.01; Ga 40: -1.79 0.25 3.12; Ga 25: 1.50 -1.71 -2.94; Zn 62: 0.15 2.63 2.81; Ga 32: -2.31 1.00 -2.94; O 72: -2.59 2.43 -1.76; O 127: 2.93 -2.07 -1.72", "about_this_form": ["The film doesn't go back once this defect is undone, so its changes include a lasting rearrangement."], "atoms": [{"line": "O 1s of atom 76", "is": "the most changed O within 4 Å", "neighbours_(and_how_many_O_each_metal_has)": "Ga at 1.87 Å (4 O), Ga at 1.87 Å (4 O), Ga at 2.07 Å (3 O)", "from_the_defect_Å": 3.14, "in_the_perfect_film": "Ga at 1.90 Å (4 O), Ga at 1.91 Å (4 O), Ga at 1.92 Å (4 O)", "moved_from_there_Å": 0.04, "initial-state_shift_in_r²SCAN_eV": 0.14, "of_which_the_change_from_the_perfect_film_eV": -0.56, "shift_with_the_hole_eV": {"r²SCAN": -0.06, "LAK": -0.04, "HSE06": -0.07}}, {"line": "Ga 2p of atom 45", "is": "a metal with a share of the trapped electrons", "neighbours": "O at 1.89, 1.95 and 1.98 Å; nearest metal Ga at 2.64 Å", "from_the_defect_Å": 1.38, "in_the_perfect_film": "O at 1.82, 1.85, 1.86 and 1.87 Å; nearest metal Ga at 2.94 Å", "moved_from_there_Å": 0.51, "s_electrons_gained_in_r²SCAN": 0.11, "initial-state_shift_in_r²SCAN_eV": 0.27, "of_which_the_change_from_the_perfect_film_eV": -0.17, "shift_with_the_hole_eV": {"r²SCAN": -0.12, "LAK": -0.09, "HSE06": -0.16}}, {"line": "Ga 2p of atom 14", "is": "a metal with a share of the trapped electrons", "neighbours": "O at 1.84, 1.95 and 2.07 Å; nearest metal Ga at 2.64 Å", "from_the_defect_Å": 1.54, "in_the_perfect_film": "O at 1.82, 1.86, 1.88 and 1.92 Å; nearest metal Ga at 3.15 Å", "moved_from_there_Å": 0.34, "s_electrons_gained_in_r²SCAN": 0.06, "initial-state_shift_in_r²SCAN_eV": 0.01, "of_which_the_change_from_the_perfect_film_eV": -0.11, "shift_with_the_hole_eV": {"r²SCAN": -0.42, "LAK": -0.4, "HSE06": -0.47}}], "other_atoms_within_4_Å": {"columns": "the atom (and its neighbours), its distance from the defect in Å, its initial-state shift in r²SCAN, and the change in that from the perfect film, in eV", "rows": ["O 147 (Ga2Zn, was Ga2Zn2) 2.56 -0.25 -0.21", "O 101 (Ga3) 2.59 0.30 -0.34", "Ga 18 (4 O) 2.81 -0.08 -0.14", "O 141 (GaZn2) 2.85 -0.83 -0.30", "O 99 (Ga2Zn) 2.92 -0.03 -0.24", "O 105 (Ga3) 2.93 -0.29 -0.28", "O 78 (Ga3) 2.99 0.19 -0.35", "O 94 (Ga2Zn) 3.15 0.34 0.07", "O 137 (Ga2Zn) 3.19 -0.24 -0.35", "Ga 17 (4 O) 3.43 0.08 -0.29", "Ga 40 (5 O) 3.61 -0.31 0.07", "Ga 25 (4 O) 3.72 -0.29 -0.23", "Zn 62 (4 O) 3.85 0.37 0.10", "Ga 32 (4 O) 3.87 -0.34 -0.23", "O 72 (Ga2Zn) 3.97 -0.36 -0.15", "O 127 (Ga3) 3.98 0.35 -0.28"]}, "initial-state_shifts_in_r²SCAN_of_the_cell's_95_O": {"mean_change_from_the_perfect_film_of_the_11_within_4_Å_eV": -0.27, "greatest_eV": {"here": 0.94, "at_the_same_sites_in_the_perfect_film": 1.2}, "number_over_+0.8_eV": {"here": 2, "at_the_same_sites_in_the_perfect_film": 4}}, "mean_seconds_for_one_hole_on_16_vCPUs,_with_the_last_two_starting_from_r²SCAN's_orbitals": {"the start in PBEsol": 291, "r²SCAN": 318, "LAK": 337, "HSE06": 2859}, "run_times": ["r²SCAN ground state, with core levels and field gradients, in VASP, 2 runs (167 to 168 atoms): 568 to 604 s each on 16 vCPUs (AMD EPYC).", "single points with a core hole in r²SCAN, then LAK, then HSE06, in VASP, 3 runs (167 atoms): 2,323 to 4,766 s each on 16 vCPUs (AMD EPYC, Intel Xeon).", "LAK ground state, with core levels and field gradients, in VASP (167 atoms): 657 s on 16 vCPUs (AMD EPYC).", "HSE06 ground state, with core levels and field gradients, in VASP (167 atoms): 2,892 s on 16 vCPUs (AMD EPYC)."]}